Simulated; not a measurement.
{"series": "an adatom's exchange into the top layer, as the face changes (dopant: Ga; its sublattice: cation sites; crystal: AlN; cover: none)", "what_changes": "the face", "about": "These values are gathered from the members' own records, and the series may have further members that aren't given here. A pair of members is compared in the methods that have both. The methods disagree on it if two put it in opposite orders, each by more than any stated margin, and it's otherwise too close to tell if one is within that margin. Signs are counted likewise. A percentage is null where the mean size is within the margin. Agreement between methods doesn't show that they're right.", "quantities": [{"quantity": "the barrier from the lowest earlier minimum on the surface to the saddle, in eV", "methods_and_checks": ["Plane-wave PAW DFT on slabs in the DFT code, with no zero-point terms. A learned potential proposed the structures, r²SCAN+rVV10 converged them, and any other method is a single point on those. This sort of step hasn't been checked against measurements. Where 17 of our saddles' energies from the gas were set against experiments, mostly for small molecules on silicon and metals, r²SCAN+rVV10 was off by 0.38 eV on average (70% of their mean size), and too low in 16. On the same structures the error was 0.30 eV (55%) in rev-vdW-DF2, 0.28 eV (51%) in RPBE. RPBE has no dispersion term, so can put a state that dispersion binds, as it does a large adsorbed molecule, far too high. The methods' agreement is therefore also counted without it."], "members": [{"member": "(10-10)", "r²SCAN+rVV10": 2.41, "HSE06-D3(BJ)": 2.52, "rev-vdW-DF2": 2.42, "RPBE": 2.44, "ωB97M-V": 2.72}, {"member": "(11-20)", "r²SCAN+rVV10": 2.8, "HSE06-D3(BJ)": 2.88, "rev-vdW-DF2": 2.7, "RPBE": 2.63}], "agreement": {"margin": 0.03, "all methods but RPBE": {"on_each_member's_sign": {"agree": 2, "disagree": 0}, "on_each_pair's_order": {"agree": 1, "disagree": 0}}, "all methods": {"on_each_member's_sign": {"agree": 2, "disagree": 0}, "on_each_pair's_order": {"agree": 1, "disagree": 0}}, "HSE06-D3(BJ) against r²SCAN+rVV10": {"on_each_member's_sign": {"agree": 2, "disagree": 0}, "on_each_pair's_order": {"agree": 1, "disagree": 0}, "mean_difference": 0.095, "mean_absolute_difference_as_percent_of_the_mean_size": 3.6, "mean_absolute_difference_in_changes_between_members_as_percent_of_their_mean_size": 7.7}, "rev-vdW-DF2 against r²SCAN+rVV10": {"on_each_member's_sign": {"agree": 2, "disagree": 0}, "on_each_pair's_order": {"agree": 1, "disagree": 0}, "mean_difference": -0.045, "mean_absolute_difference_as_percent_of_the_mean_size": 2.1, "mean_absolute_difference_in_changes_between_members_as_percent_of_their_mean_size": 28.2}, "RPBE against r²SCAN+rVV10": {"on_each_member's_sign": {"agree": 2, "disagree": 0}, "on_each_pair's_order": {"agree": 1, "disagree": 0}, "mean_difference": -0.07, "mean_absolute_difference_as_percent_of_the_mean_size": 3.8, "mean_absolute_difference_in_changes_between_members_as_percent_of_their_mean_size": 51.3}}}, {"quantity": "the largest rise on the whole way from the reactants to the products, any desorption included, in eV", "methods_and_checks": ["Plane-wave PAW DFT on slabs in the DFT code, with no zero-point terms. A learned potential proposed the structures, r²SCAN+rVV10 converged them, and any other method is a single point on those. This sort of step hasn't been checked against measurements. Where 17 of our saddles' energies from the gas were set against experiments, mostly for small molecules on silicon and metals, r²SCAN+rVV10 was off by 0.38 eV on average (70% of their mean size), and too low in 16. On the same structures the error was 0.30 eV (55%) in rev-vdW-DF2, 0.28 eV (51%) in RPBE. RPBE has no dispersion term, so can put a state that dispersion binds, as it does a large adsorbed molecule, far too high. The methods' agreement is therefore also counted without it."], "members": [{"member": "(10-10)", "r²SCAN+rVV10": 2.41, "HSE06-D3(BJ)": 2.52, "rev-vdW-DF2": 2.42, "RPBE": 2.44, "ωB97M-V": 2.72}, {"member": "(11-20)", "r²SCAN+rVV10": 2.8, "HSE06-D3(BJ)": 2.88, "rev-vdW-DF2": 2.7, "RPBE": 2.63}], "agreement": {"margin": 0.03, "all methods but RPBE": {"on_each_member's_sign": {"agree": 2, "disagree": 0}, "on_each_pair's_order": {"agree": 1, "disagree": 0}}, "all methods": {"on_each_member's_sign": {"agree": 2, "disagree": 0}, "on_each_pair's_order": {"agree": 1, "disagree": 0}}, "HSE06-D3(BJ) against r²SCAN+rVV10": {"on_each_member's_sign": {"agree": 2, "disagree": 0}, "on_each_pair's_order": {"agree": 1, "disagree": 0}, "mean_difference": 0.095, "mean_absolute_difference_as_percent_of_the_mean_size": 3.6, "mean_absolute_difference_in_changes_between_members_as_percent_of_their_mean_size": 7.7}, "rev-vdW-DF2 against r²SCAN+rVV10": {"on_each_member's_sign": {"agree": 2, "disagree": 0}, "on_each_pair's_order": {"agree": 1, "disagree": 0}, "mean_difference": -0.045, "mean_absolute_difference_as_percent_of_the_mean_size": 2.1, "mean_absolute_difference_in_changes_between_members_as_percent_of_their_mean_size": 28.2}, "RPBE against r²SCAN+rVV10": {"on_each_member's_sign": {"agree": 2, "disagree": 0}, "on_each_pair's_order": {"agree": 1, "disagree": 0}, "mean_difference": -0.07, "mean_absolute_difference_as_percent_of_the_mean_size": 3.8, "mean_absolute_difference_in_changes_between_members_as_percent_of_their_mean_size": 51.3}}}, {"quantity": "the reaction energy, in eV", "methods_and_checks": ["Plane-wave PAW DFT on slabs in the DFT code, with no zero-point terms. A learned potential proposed the structures, r²SCAN+rVV10 converged them, and any other method is a single point on those. This sort of step hasn't been checked against measurements. Where 17 of our saddles' energies from the gas were set against experiments, mostly for small molecules on silicon and metals, r²SCAN+rVV10 was off by 0.38 eV on average (70% of their mean size), and too low in 16. On the same structures the error was 0.30 eV (55%) in rev-vdW-DF2, 0.28 eV (51%) in RPBE. RPBE has no dispersion term, so can put a state that dispersion binds, as it does a large adsorbed molecule, far too high. The methods' agreement is therefore also counted without it."], "members": [{"member": "(10-10)", "r²SCAN+rVV10": 1.51, "HSE06-D3(BJ)": 1.55, "rev-vdW-DF2": 1.53, "RPBE": 1.58, "ωB97M-V": 1.56}, {"member": "(11-20)", "r²SCAN+rVV10": 1.79, "HSE06-D3(BJ)": 1.78, "rev-vdW-DF2": 1.81, "RPBE": 1.84}], "agreement": {"margin": 0.03, "all methods but RPBE": {"on_each_member's_sign": {"agree": 2, "disagree": 0}, "on_each_pair's_order": {"agree": 1, "disagree": 0}}, "all methods": {"on_each_member's_sign": {"agree": 2, "disagree": 0}, "on_each_pair's_order": {"agree": 1, "disagree": 0}}, "HSE06-D3(BJ) against r²SCAN+rVV10": {"on_each_member's_sign": {"agree": 2, "disagree": 0}, "on_each_pair's_order": {"agree": 1, "disagree": 0}, "mean_difference": 0.015, "mean_absolute_difference_as_percent_of_the_mean_size": 1.5, "mean_absolute_difference_in_changes_between_members_as_percent_of_their_mean_size": 17.9}, "rev-vdW-DF2 against r²SCAN+rVV10": {"on_each_member's_sign": {"agree": 2, "disagree": 0}, "on_each_pair's_order": {"agree": 1, "disagree": 0}, "mean_difference": 0.02, "mean_absolute_difference_as_percent_of_the_mean_size": 1.2, "mean_absolute_difference_in_changes_between_members_as_percent_of_their_mean_size": 0.0}, "RPBE against r²SCAN+rVV10": {"on_each_member's_sign": {"agree": 2, "disagree": 0}, "on_each_pair's_order": {"agree": 1, "disagree": 0}, "mean_difference": 0.06, "mean_absolute_difference_as_percent_of_the_mean_size": 3.6, "mean_absolute_difference_in_changes_between_members_as_percent_of_their_mean_size": 7.1}}}]}